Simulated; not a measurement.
{"series": "ZrO2 with 1 La on cation sites and 1 X on anion sites, in a cell of 32 formula units, stress-free", "what_changes": "the element X", "about": "These values are gathered from the members' own records, and the series may have further members that aren't given here. A pair of members is compared in the methods that have both. The methods disagree on it if two put it in opposite orders, each by more than any stated margin, and it's otherwise too close to tell if one is within that margin. Signs are counted likewise. A percentage is null where the mean size is within the margin. Agreement between methods doesn't show that they're right.", "quantities": [{"quantity": "the monoclinic (P2₁/c) phase's energy over the polar phase's, in meV per formula unit", "methods_and_checks": ["DFT, from structures that the learned potential PET-MAD proposed. Each semilocal functional has its own relaxations, and any other method is a single point on those of r²SCAN+rVV10. The nearest checks against measurements follow, for r²SCAN+rVV10. The tetragonal phase's energy over the monoclinic's at 0 K, against the heats of that change in hot HfO2 and ZrO2: 28% too high on 2 values (mark 30%); the change is 98% off. This missed our marks. Whether the dopants with which one lab found a high remanent polarisation (Y, La, Sr, Ba, Nd, Sm and Er) favour polar over monoclinic HfO2, at 6.25%, more than those with a low one (Al, Ga, In, Mg, Co and Ni): 42 of 42 pairs go the right way. This met our marks. The order within either group wasn't tested. Which way HfO2's phases move with more Y, Sr, Ba, Mg or Ce, against experiment: 5 of 6 go the right way. This met our marks. The wrong one is Mg's."], "members": [{"member": "F", "r²SCAN+rVV10": -26.2, "r²SCAN": -42.5, "PBEsol": -44.9, "LDA": -30.8, "HSE06": -55.1}, {"member": "Cl", "r²SCAN+rVV10": -32.1, "r²SCAN": -45.5, "PBEsol": -47.9, "LDA": -36.3, "HSE06": -56.0}, {"member": "H", "r²SCAN+rVV10": -21.2, "r²SCAN": -36.9, "PBEsol": -38.9, "LDA": -25.6, "HSE06": -48.3}], "agreement": {"margin": 2.0, "all methods": {"on_each_member's_sign": {"agree": 3, "disagree": 0}, "on_each_pair's_order": {"agree": 2, "disagree": 0, "too_close_to_tell": 1}}, "r²SCAN against r²SCAN+rVV10": {"on_each_member's_sign": {"agree": 3, "disagree": 0}, "on_each_pair's_order": {"agree": 3, "disagree": 0}, "mean_difference": -15.1, "mean_absolute_difference_as_percent_of_the_mean_size": 57.1, "mean_absolute_difference_in_changes_between_members_as_percent_of_their_mean_size": 26.6}, "PBEsol against r²SCAN+rVV10": {"on_each_member's_sign": {"agree": 3, "disagree": 0}, "on_each_pair's_order": {"agree": 3, "disagree": 0}, "mean_difference": -17.4, "mean_absolute_difference_as_percent_of_the_mean_size": 65.7, "mean_absolute_difference_in_changes_between_members_as_percent_of_their_mean_size": 26.6}, "LDA against r²SCAN+rVV10": {"on_each_member's_sign": {"agree": 3, "disagree": 0}, "on_each_pair's_order": {"agree": 3, "disagree": 0}, "mean_difference": -4.4, "mean_absolute_difference_as_percent_of_the_mean_size": 16.6, "mean_absolute_difference_in_changes_between_members_as_percent_of_their_mean_size": 3.7}, "HSE06 against r²SCAN+rVV10": {"on_each_member's_sign": {"agree": 3, "disagree": 0}, "on_each_pair's_order": {"agree": 2, "disagree": 0, "too_close_to_tell": 1}, "mean_difference": -26.6, "mean_absolute_difference_as_percent_of_the_mean_size": 100.5, "mean_absolute_difference_in_changes_between_members_as_percent_of_their_mean_size": 45.9}}}, {"quantity": "the tetragonal (P4₂/nmc) phase's energy over the polar phase's, in meV per formula unit", "methods_and_checks": ["DFT, from structures that the learned potential PET-MAD proposed. Each semilocal functional has its own relaxations, and any other method is a single point on those of r²SCAN+rVV10. The nearest checks against measurements follow, for r²SCAN+rVV10. The tetragonal phase's energy over the monoclinic's at 0 K, against the heats of that change in hot HfO2 and ZrO2: 28% too high on 2 values (mark 30%); the change is 98% off. This missed our marks. Whether the dopants with which one lab found a high remanent polarisation (Y, La, Sr, Ba, Nd, Sm and Er) favour polar over monoclinic HfO2, at 6.25%, more than those with a low one (Al, Ga, In, Mg, Co and Ni): 42 of 42 pairs go the right way. This met our marks. The order within either group wasn't tested. Which way HfO2's phases move with more Y, Sr, Ba, Mg or Ce, against experiment: 5 of 6 go the right way. This met our marks. The wrong one is Mg's."], "members": [{"member": "F", "r²SCAN+rVV10": 26.8, "r²SCAN": 30.1, "PBEsol": 25.3, "LDA": 10.2, "HSE06": 31.6}, {"member": "Cl", "note": "Its own record lists a doubt. Of the Hf and Zr that could have eight bonds in the tetragonal cell, fewer keep them in r²SCAN (42%) than in r²SCAN+rVV10 (77%). So that cell has distorted there, and part of the difference between the functionals is one of structure.", "r²SCAN+rVV10": 40.2, "PBEsol": 36.7, "LDA": 28.8, "HSE06": 37.3}, {"member": "H", "r²SCAN+rVV10": 31.5, "r²SCAN": 34.6, "PBEsol": 29.3, "LDA": 14.7, "HSE06": 35.6}]}, {"quantity": "the polar phase's gap, in eV", "methods_and_checks": ["DFT, from structures that the learned potential PET-MAD proposed. Each semilocal functional has its own relaxations, and any other method is a single point on those of r²SCAN+rVV10. The gap counts a defect's level. The nearest checks against measurements follow. The HSE06 gap, against a film of Hf0.5Zr0.5O2: 6% too high on 1 value (mark 10%). This met our marks."], "members": [{"member": "F", "r²SCAN+rVV10": 4.4, "r²SCAN": 4.4, "PBEsol": 3.86, "LDA": 3.88, "HSE06": 5.51}, {"member": "Cl", "r²SCAN+rVV10": 4.22, "r²SCAN": 4.22, "PBEsol": 3.7, "LDA": 3.71, "HSE06": 5.32}, {"member": "H", "r²SCAN+rVV10": 4.31, "r²SCAN": 4.33, "PBEsol": 3.8, "LDA": 3.81, "HSE06": 5.42}], "agreement": {"margin": 0.03, "all methods": {"on_each_member's_sign": {"agree": 3, "disagree": 0}, "on_each_pair's_order": {"agree": 3, "disagree": 0}}, "r²SCAN against r²SCAN+rVV10": {"on_each_member's_sign": {"agree": 3, "disagree": 0}, "on_each_pair's_order": {"agree": 3, "disagree": 0}, "mean_difference": 0.00667, "mean_absolute_difference_as_percent_of_the_mean_size": 0.2, "mean_absolute_difference_in_changes_between_members_as_percent_of_their_mean_size": 11.1}, "PBEsol against r²SCAN+rVV10": {"on_each_member's_sign": {"agree": 3, "disagree": 0}, "on_each_pair's_order": {"agree": 3, "disagree": 0}, "mean_difference": -0.523, "mean_absolute_difference_as_percent_of_the_mean_size": 12.1, "mean_absolute_difference_in_changes_between_members_as_percent_of_their_mean_size": 16.7}, "LDA against r²SCAN+rVV10": {"on_each_member's_sign": {"agree": 3, "disagree": 0}, "on_each_pair's_order": {"agree": 3, "disagree": 0}, "mean_difference": -0.51, "mean_absolute_difference_as_percent_of_the_mean_size": 11.8, "mean_absolute_difference_in_changes_between_members_as_percent_of_their_mean_size": 11.1}, "HSE06 against r²SCAN+rVV10": {"on_each_member's_sign": {"agree": 3, "disagree": 0}, "on_each_pair's_order": {"agree": 3, "disagree": 0}, "mean_difference": 1.11, "mean_absolute_difference_as_percent_of_the_mean_size": 25.7, "mean_absolute_difference_in_changes_between_members_as_percent_of_their_mean_size": 5.6}}}, {"quantity": "the barrier to uniform reversal by the tetragonal structure, in meV per formula unit", "methods_and_checks": ["DFT, from structures that the learned potential PET-MAD proposed. Each semilocal functional has its own relaxations, and any other method is a single point on those of r²SCAN+rVV10. A barrier is its top over the starting state, so it leaves out the larger climb from any lower structure on the way. Barriers have no measured values. The nearest checks against measurements follow, for r²SCAN+rVV10. The steepest slope of a uniform reversal's energy against its polarisation, on the route where it's least, against the coercive fields along c of (111) HfO2 films with Ce, Y or Zr: 7.7 times as large on 5 values (mark 50%). This missed our marks. Films switch by nuclei and moving walls."], "members": [{"member": "F", "r²SCAN+rVV10": 39.3, "r²SCAN": 38.1, "PBEsol": 37.9, "LDA": 35.2, "HSE06": 38.0}, {"member": "Cl", "r²SCAN+rVV10": 55.9, "r²SCAN": 53.1, "PBEsol": 52.3, "LDA": 50.7, "HSE06": 52.5}, {"member": "H", "r²SCAN+rVV10": 44.3, "r²SCAN": 42.6, "PBEsol": 42.5, "LDA": 40.4, "HSE06": 42.4}], "agreement": {"margin": 2.0, "all methods": {"on_each_member's_sign": {"agree": 3, "disagree": 0}, "on_each_pair's_order": {"agree": 3, "disagree": 0}}, "r²SCAN against r²SCAN+rVV10": {"on_each_member's_sign": {"agree": 3, "disagree": 0}, "on_each_pair's_order": {"agree": 3, "disagree": 0}, "mean_difference": -1.9, "mean_absolute_difference_as_percent_of_the_mean_size": 4.1, "mean_absolute_difference_in_changes_between_members_as_percent_of_their_mean_size": 9.6}, "PBEsol against r²SCAN+rVV10": {"on_each_member's_sign": {"agree": 3, "disagree": 0}, "on_each_pair's_order": {"agree": 3, "disagree": 0}, "mean_difference": -2.27, "mean_absolute_difference_as_percent_of_the_mean_size": 4.9, "mean_absolute_difference_in_changes_between_members_as_percent_of_their_mean_size": 13.3}, "LDA against r²SCAN+rVV10": {"on_each_member's_sign": {"agree": 3, "disagree": 0}, "on_each_pair's_order": {"agree": 3, "disagree": 0}, "mean_difference": -4.4, "mean_absolute_difference_as_percent_of_the_mean_size": 9.5, "mean_absolute_difference_in_changes_between_members_as_percent_of_their_mean_size": 7.8}, "HSE06 against r²SCAN+rVV10": {"on_each_member's_sign": {"agree": 3, "disagree": 0}, "on_each_pair's_order": {"agree": 3, "disagree": 0}, "mean_difference": -2.2, "mean_absolute_difference_as_percent_of_the_mean_size": 4.7, "mean_absolute_difference_in_changes_between_members_as_percent_of_their_mean_size": 12.7}}}, {"quantity": "the barrier to uniform reversal across the cation planes, in meV per formula unit", "methods_and_checks": ["DFT, from structures that the learned potential PET-MAD proposed. Each semilocal functional has its own relaxations, and any other method is a single point on those of r²SCAN+rVV10. A barrier is its top over the starting state, so it leaves out the larger climb from any lower structure on the way. Barriers have no measured values. The nearest checks against measurements follow, for r²SCAN+rVV10. The steepest slope of a uniform reversal's energy against its polarisation, on the route where it's least, against the coercive fields along c of (111) HfO2 films with Ce, Y or Zr: 7.7 times as large on 5 values (mark 50%). This missed our marks. Films switch by nuclei and moving walls."], "members": [{"member": "F", "r²SCAN+rVV10": 126.0, "r²SCAN": 138.3, "PBEsol": 132.0, "LDA": 129.7, "HSE06": 158.9}, {"member": "Cl", "r²SCAN+rVV10": 127.5, "r²SCAN": 138.3, "PBEsol": 130.3, "LDA": 129.0, "HSE06": 156.9}, {"member": "H", "r²SCAN+rVV10": 128.4, "r²SCAN": 140.6, "PBEsol": 133.4, "LDA": 130.8, "HSE06": 160.6}], "agreement": {"margin": 2.0, "all methods": {"on_each_member's_sign": {"agree": 3, "disagree": 0}, "on_each_pair's_order": {"agree": 0, "disagree": 0, "too_close_to_tell": 3}}, "r²SCAN against r²SCAN+rVV10": {"on_each_member's_sign": {"agree": 3, "disagree": 0}, "on_each_pair's_order": {"agree": 1, "disagree": 0, "too_close_to_tell": 2}, "mean_difference": 11.8, "mean_absolute_difference_as_percent_of_the_mean_size": 9.2, "mean_absolute_difference_in_changes_between_members_as_percent_of_their_mean_size": null}, "PBEsol against r²SCAN+rVV10": {"on_each_member's_sign": {"agree": 3, "disagree": 0}, "on_each_pair's_order": {"agree": 0, "disagree": 0, "too_close_to_tell": 3}, "mean_difference": 4.6, "mean_absolute_difference_as_percent_of_the_mean_size": 3.6, "mean_absolute_difference_in_changes_between_members_as_percent_of_their_mean_size": null}, "LDA against r²SCAN+rVV10": {"on_each_member's_sign": {"agree": 3, "disagree": 0}, "on_each_pair's_order": {"agree": 0, "disagree": 0, "too_close_to_tell": 3}, "mean_difference": 2.53, "mean_absolute_difference_as_percent_of_the_mean_size": 2.0, "mean_absolute_difference_in_changes_between_members_as_percent_of_their_mean_size": null}, "HSE06 against r²SCAN+rVV10": {"on_each_member's_sign": {"agree": 3, "disagree": 0}, "on_each_pair's_order": {"agree": 0, "disagree": 0, "too_close_to_tell": 3}, "mean_difference": 31.5, "mean_absolute_difference_as_percent_of_the_mean_size": 24.7, "mean_absolute_difference_in_changes_between_members_as_percent_of_their_mean_size": null}}}, {"quantity": "the barrier on the lowest free path found, in meV per formula unit", "methods_and_checks": ["DFT, from structures that the learned potential PET-MAD proposed. Each semilocal functional has its own relaxations, and any other method is a single point on those of r²SCAN+rVV10. A barrier is its top over the starting state, so it leaves out the larger climb from any lower structure on the way. On a free path the rows of atoms needn't reverse in step, so its barrier depends on the cell's size. The main method is r²SCAN+rVV10. The other methods have only the saddle that is highest in the main one. Barriers have no measured values. The nearest checks against measurements follow, for r²SCAN+rVV10. The steepest slope of a uniform reversal's energy against its polarisation, on the route where it's least, against the coercive fields along c of (111) HfO2 films with Ce, Y or Zr: 7.7 times as large on 5 values (mark 50%). This missed our marks. Films switch by nuclei and moving walls."], "members": [{"member": "F", "note": "Its rows are in step at its top.", "r²SCAN+rVV10": 37.4, "r²SCAN": 36.5, "PBEsol": 35.9, "LDA": 32.4, "HSE06": 36.2}, {"member": "Cl", "note": "Its own record lists a doubt. The free path's top lies at 2.19 eV a cell in PET-MAD and 1.56 in r²SCAN+rVV10, where an atom has moved 0.54 Å from the path. So the search is a poor guide here, and it wasn't tested that this saddle still joins the two states.", "r²SCAN+rVV10": 49.0, "r²SCAN": 42.9, "PBEsol": 45.8, "LDA": 47.9, "HSE06": 41.2}, {"member": "H", "note": "Its rows are in step at its top.", "r²SCAN+rVV10": 42.4, "r²SCAN": 41.1, "PBEsol": 40.4, "LDA": 37.2, "HSE06": 40.5}], "agreement": {"margin": 2.0, "all methods": {"on_each_member's_sign": {"agree": 3, "disagree": 0}, "on_each_pair's_order": {"agree": 2, "disagree": 0, "too_close_to_tell": 1}}, "r²SCAN against r²SCAN+rVV10": {"on_each_member's_sign": {"agree": 3, "disagree": 0}, "on_each_pair's_order": {"agree": 2, "disagree": 0, "too_close_to_tell": 1}, "mean_difference": -2.77, "mean_absolute_difference_as_percent_of_the_mean_size": 6.4, "mean_absolute_difference_in_changes_between_members_as_percent_of_their_mean_size": 44.8}, "PBEsol against r²SCAN+rVV10": {"on_each_member's_sign": {"agree": 3, "disagree": 0}, "on_each_pair's_order": {"agree": 3, "disagree": 0}, "mean_difference": -2.23, "mean_absolute_difference_as_percent_of_the_mean_size": 5.2, "mean_absolute_difference_in_changes_between_members_as_percent_of_their_mean_size": 14.7}, "LDA against r²SCAN+rVV10": {"on_each_member's_sign": {"agree": 3, "disagree": 0}, "on_each_pair's_order": {"agree": 3, "disagree": 0}, "mean_difference": -3.77, "mean_absolute_difference_as_percent_of_the_mean_size": 8.8, "mean_absolute_difference_in_changes_between_members_as_percent_of_their_mean_size": 35.3}, "HSE06 against r²SCAN+rVV10": {"on_each_member's_sign": {"agree": 3, "disagree": 0}, "on_each_pair's_order": {"agree": 2, "disagree": 0, "too_close_to_tell": 1}, "mean_difference": -3.63, "mean_absolute_difference_as_percent_of_the_mean_size": 8.5, "mean_absolute_difference_in_changes_between_members_as_percent_of_their_mean_size": 56.9}}}, {"quantity": "the polarisation that reverses by the tetragonal structure, in μC/cm²", "methods_and_checks": ["DFT, from structures that the learned potential PET-MAD proposed. Each semilocal functional has its own relaxations, and any other method is a single point on those of r²SCAN+rVV10. The nearest checks against measurements follow, for r²SCAN+rVV10. The polarisation by the tetragonal route, against spontaneous ones inferred from Y-doped HfO2 films: 12% off on 3 values (mark 20%). This met our marks. That polarisation, against √3 times the remanent one of (111) HfO2 films with Ce, Y or Zr: 2.1 times as large on 5 values (mark 20%); the changes are 46% off; 2 of 2 go the right way. This missed our marks. A remanent value counts only the part of a film that is polar and switches."], "members": [{"member": "F", "r²SCAN+rVV10": 51.1, "r²SCAN": 49.0, "PBEsol": 51.7, "LDA": 53.6}, {"member": "Cl", "r²SCAN+rVV10": 51.9, "r²SCAN": 49.7, "PBEsol": 52.5, "LDA": 54.5}, {"member": "H", "r²SCAN+rVV10": 50.9, "r²SCAN": 48.8, "PBEsol": 51.5, "LDA": 53.4}], "agreement": {"margin": 0.3, "all methods": {"on_each_member's_sign": {"agree": 3, "disagree": 0}, "on_each_pair's_order": {"agree": 2, "disagree": 0, "too_close_to_tell": 1}}, "r²SCAN against r²SCAN+rVV10": {"on_each_member's_sign": {"agree": 3, "disagree": 0}, "on_each_pair's_order": {"agree": 2, "disagree": 0, "too_close_to_tell": 1}, "mean_difference": -2.13, "mean_absolute_difference_as_percent_of_the_mean_size": 4.2, "mean_absolute_difference_in_changes_between_members_as_percent_of_their_mean_size": 10.0}, "PBEsol against r²SCAN+rVV10": {"on_each_member's_sign": {"agree": 3, "disagree": 0}, "on_each_pair's_order": {"agree": 2, "disagree": 0, "too_close_to_tell": 1}, "mean_difference": 0.6, "mean_absolute_difference_as_percent_of_the_mean_size": 1.2, "mean_absolute_difference_in_changes_between_members_as_percent_of_their_mean_size": 0.0}, "LDA against r²SCAN+rVV10": {"on_each_member's_sign": {"agree": 3, "disagree": 0}, "on_each_pair's_order": {"agree": 2, "disagree": 0, "too_close_to_tell": 1}, "mean_difference": 2.53, "mean_absolute_difference_as_percent_of_the_mean_size": 4.9, "mean_absolute_difference_in_changes_between_members_as_percent_of_their_mean_size": 10.0}}}, {"quantity": "the polarisation that reverses across the cation planes, in μC/cm²", "methods_and_checks": ["DFT, from structures that the learned potential PET-MAD proposed. Each semilocal functional has its own relaxations, and any other method is a single point on those of r²SCAN+rVV10. The nearest checks against measurements follow, for r²SCAN+rVV10. The polarisation by the tetragonal route, against spontaneous ones inferred from Y-doped HfO2 films: 12% off on 3 values (mark 20%). This met our marks. That polarisation, against √3 times the remanent one of (111) HfO2 films with Ce, Y or Zr: 2.1 times as large on 5 values (mark 20%); the changes are 46% off; 2 of 2 go the right way. This missed our marks. A remanent value counts only the part of a film that is polar and switches."], "members": [{"member": "F", "r²SCAN+rVV10": 65.8, "r²SCAN": 67.2, "PBEsol": 65.8, "LDA": 65.6}, {"member": "Cl", "r²SCAN+rVV10": 63.9, "r²SCAN": 65.3, "PBEsol": 63.9, "LDA": 63.6}, {"member": "H", "r²SCAN+rVV10": 65.8, "r²SCAN": 67.4, "PBEsol": 65.9, "LDA": 65.8}], "agreement": {"margin": 0.3, "all methods": {"on_each_member's_sign": {"agree": 3, "disagree": 0}, "on_each_pair's_order": {"agree": 2, "disagree": 0, "too_close_to_tell": 1}}, "r²SCAN against r²SCAN+rVV10": {"on_each_member's_sign": {"agree": 3, "disagree": 0}, "on_each_pair's_order": {"agree": 2, "disagree": 0, "too_close_to_tell": 1}, "mean_difference": 1.47, "mean_absolute_difference_as_percent_of_the_mean_size": 2.3, "mean_absolute_difference_in_changes_between_members_as_percent_of_their_mean_size": 10.5}, "PBEsol against r²SCAN+rVV10": {"on_each_member's_sign": {"agree": 3, "disagree": 0}, "on_each_pair's_order": {"agree": 2, "disagree": 0, "too_close_to_tell": 1}, "mean_difference": 0.0333, "mean_absolute_difference_as_percent_of_the_mean_size": 0.1, "mean_absolute_difference_in_changes_between_members_as_percent_of_their_mean_size": 5.3}, "LDA against r²SCAN+rVV10": {"on_each_member's_sign": {"agree": 3, "disagree": 0}, "on_each_pair's_order": {"agree": 2, "disagree": 0, "too_close_to_tell": 1}, "mean_difference": -0.167, "mean_absolute_difference_as_percent_of_the_mean_size": 0.3, "mean_absolute_difference_in_changes_between_members_as_percent_of_their_mean_size": 15.8}}}]}